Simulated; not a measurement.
{"formula": "Na2Cd2PoO6", "space_group": "C2/m", "property": "refractive index and optical absorption", "method": {"name": "r²SCAN by independent particles, moved to HSE06's gap, without excitons, local fields, phonons or spin–orbit coupling", "program": "dft", "known_error": "In our tests on 54 crystals with direct gaps over 1.2 eV, it missed the refractive index measured below the gap by 3% on average, while Abbe numbers were about a quarter too high, and absorption near the edge was often only half the measured."}, "notes": ["If p, d or f levels of Po form a band edge, spin–orbit coupling mixes them, which can brighten a weak or forbidden transition, though not one that parity forbids, and can shrink the spread between polarisations.", "The onsets share the error of HSE06's gap. In our tests on 31 oxides and halides of Zn, Cd, Ga, In, Ge, Sn or Sb, HSE06's gap was nearly always narrower than the measured one, by 0.55 eV on average.", "The remaining notes are on the crystal's structure and ground state.", "Nearly all the compounds of Po from which the hull is built are copies of like elements' compounds, so a missing competing phase is likelier than usual.", "The gap of an oxide of Zn, Cd, In or tetravalent Sn in r²SCAN is often half the real one."], "structure": {"cell": {"a": 5.864, "b": 9.744, "c": 5.848, "beta": 110.48}, "sites": [["Na", "4g", 0, 0.1765, 0], ["Cd", "4h", 0, 0.3383, 0.5], ["Po", "2c", 0, 0, 0.5], ["O", "4i", 0.2179, 0, 0.2907], ["O", "8j", 0.2151, 0.1543, 0.7118]], "relaxed_in": "r²SCAN", "starting_structure": "a guess, made by putting other elements into another crystal's structure, with its cell estimated from like compounds, by learned potentials and a fit to DFT's volumes"}, "values": {"refractive_index_at_long_wavelengths": 1.93, "electronic_permittivity": 3.74, "refractive_index_at_589_nm": 2.01, "refractive_index_at_589_nm_by_polarisation": {"perpendicular to the ab plane": 1.94, "along a": 2.03, "along b": 2.04}, "birefringence_at_long_wavelengths": 0.094, "birefringence_at_589_nm": 0.102, "abbe_number": null, "onset_of_direct_absorption_at_1_per_μm_eV": 2.93, "onset_above_band_gap_eV": 0.73, "onset_of_direct_absorption_at_10_per_μm_eV": 3.62, "direct_absorption_at_589_nm_per_μm": 0, "efficiency_of_an_ideal_solar_cell_0.5_μm_thick_by_direct_absorption_percent": 6.0}, "ground_state": {"method": "r²SCAN", "program": "dft", "energy_above_hull_meV_per_atom": 12, "magnetic_order": "none"}, "notes_on_the_results": {"notes": ["Every transition is moved up by 1.01 eV, which makes the least direct gap 2.28 eV, as in HSE06. The band gap in HSE06 is 2.20 eV, and without phonons nothing is absorbed between the two.", "The transition across r²SCAN's least direct gap, at Γ, is forbidden or nearly so: its Kane energy 2|p|²/m is under 0.01 eV. The first transition at that point whose mean Kane energy is 1 eV or more lies 1.06 eV higher.", "Direct absorption that is under 1 per μm, but can still matter in a thick piece, begins at the least direct gap of 2.28 eV.", "Some polarisation reaches 1 per μm at 2.75 eV, and at 3.05 eV all of them do, a spread of 0.30 eV. The first polarisation lies at 28° from c and the last nearly perpendicular to the ab plane, 56° apart.", "Up to 9 eV, the mean ε₂, smoothed by 0.1 eV, has peaks of 2.4 at 4.2 eV and 7.2 at 7.3 eV.", "The mean index rises by 0.0750 from 656 to 486 nm, for an Abbe number of 13.4, which doesn't count, since the crystal absorbs at or near those wavelengths.", "Sunlight (AM1.5G) offers 10.6 mA/cm² above the band gap of 2.20 eV, of which a film 500 nm thick on a mirror, with no reflection at its front, absorbs 3.5 by direct transitions. With only the radiative loss of a perfect absorber with that gap, a film's efficiency would be 6.0%."]}, "run_times": {"this_property": ["HSE06 single point with band energies (11 atoms, 100 k-points, bands at 7 k-points): 48 s on 16 vCPUs (Intel Xeon).", "r²SCAN single point with independent-particle optics, 2 runs (11 atoms, 96 k-points): 17 s (1 k-point for the optics, 15 empty bands) and 6.6 min (34 empty bands, k·p interpolation between the k-points) on 4 vCPUs (Intel Xeon).", "Together these used 40 vCPU-minutes."]}}